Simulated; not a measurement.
{"material": "amorphous Ta₀.₇Y₀.₃O₁.₆N₀.₄ on GaN", "family": "amorphous insulators on GaN and silicon carbide", "design": {"channel": "GaN", "host": "Ta", "guest": "Y", "share": 0.3, "nitrogen": 0.2}, "what": "one periodic stack of amorphous Ta₀.₇Y₀.₃O₁.₆N₀.₄ and GaN(0001), with two interfaces", "formula": "Ga120Ta25Y11H18N136O64", "method": "Quenched from the melt with the learned potential PET-MAD, and partly relaxed in r²SCAN with the channel's inner planes held. The barriers use this stack's line-up, HSE06 edges for the channel, and dielectric-dependent PBE0 edges for the vibrating glass. The channel is two mirrored halves, whose backs are capped with hydrogen and face each other across a gap.", "check_against_measurements": {"summary": "Barriers for holes were compared with 18 photoemission values from three groups, mostly of simple oxides on GaN. A change of insulator within one group's values was 0.63 eV off, against 1.03 eV for predicting no change, but among the metal oxides alone it was hardly better than predicting no change. Barriers for electrons failed the same check (1.6 eV off, no better than no change), and oxynitrides, the interface's own dipole and the other properties are unchecked.", "properties": {"barrier for holes": {"bar": "missed, with an error in a change of 0.63 eV, where 0.5 was allowed and predicting no change gives 1.03", "least_change_taken_as_resolved": "0.65 eV"}}, "failed": {"barrier for electrons": "an error in a change of 1.63 eV, against a bar of 0.50 and 1.60 for predicting no change"}}, "known_limit": "Against 12 measured cases on GaN and SiC, ten of this method's conduction edges were within about 0.8 eV, as often high as low. MgO's was about 3 eV too low, and that of an oxide of Al and Ti 1.5 eV too high. So a change in the barrier for electrons between insulators was no better than predicting none.", "caveats": ["By our own rule, a cell is partly crystallised if its cations' strongest Bragg peak is over half a perfect crystal's. Glassy ones have 0.15 to 0.4 of it, and some lie between.", "The hybrid's gaps of these glasses can miss those of real films by about 2 eV either way. Silica's is 9.9 eV against a measured 8.9 (Afanas'ev and Stesmans, 2000), and MgO's barriers on GaN are 2.3 eV for holes and 0.1 for electrons, against a measured 1.2 and 2.8 (Supardan and colleagues, 2019)."], "against_photoemission": "This very pair wasn't compared. In the check's Ta₂O₅ on GaN, the insulator's conduction edge over the channel's valence edge is 0.78 eV above one group's measured value, and the barrier for holes is 0.44 eV above one group's measured value. Nitrogen moves the valence edge, and this design may miss by another amount.", "quench_ps": 13.8, "partly_crystallised": false, "strongest_bragg_peak_of_the_cations": 0.258, "barriers_ev": {"electrons": 1.175, "holes": 0.144}, "r2scan_gap_at_one_k_point_ev": 2.087, "largest_force_left_ev_angstrom": 0.057, "structure_from_learned_potential": {"lattice_angstrom": [[9.567, 5.524, 0.0], [-9.567, 5.524, 0.0], [0.0, 0.0, 46.498]], "sites_fractional": [["Ga", 0.9988, 0.4972, 0.6023], ["Ga", 0.1715, 0.8371, 0.5999], ["Ga", 0.9978, 0.9959, 0.6022], ["Ga", 0.1658, 0.3332, 0.6037], ["Ga", 0.3298, 0.6673, 0.6034], ["Ga", 0.3371, 0.1691, 0.6038], ["Ga", 0.4992, 0.5031, 0.6057], ["Ga", 0.6631, 0.8332, 0.6017], ["Ga", 0.502, 0.0028, 0.6023], ["Ga", 0.6666, 0.338, 0.6039], ["Ga", 0.8367, 0.6668, 0.602], ["Ga", 0.8345, 0.1664, 0.6034], ["N", 0.1647, 0.6652, 0.5892], ["N", 0.3384, 0.0061, 0.5879], ["N", 0.167, 0.1653, 0.591], ["N", 0.3326, 0.5005, 0.5903], ["N", 0.4967, 0.8337, 0.589], ["N", 0.5006, 0.3384, 0.5903], ["N", 0.6676, 0.6667, 0.5904], ["N", 0.8318, 0.999, 0.5894], ["N", 0.6699, 0.1718, 0.5906], ["N", 0.8327, 0.4991, 0.5888], ["N", 0.0008, 0.8329, 0.5879], ["N", 0.9999, 0.3307, 0.5886], ["Ga", 0.1665, 0.6659, 0.5472], ["Ga", 0.3345, 0.0016, 0.5467], ["Ga", 0.1671, 0.1667, 0.5481], ["Ga", 0.3334, 0.4999, 0.548], ["Ga", 0.4991, 0.8333, 0.5472], ["Ga", 0.5002, 0.3344, 0.5481], ["Ga", 0.6664, 0.6659, 0.5478], ["Ga", 0.8332, 0.0002, 0.5473], ["Ga", 0.6675, 0.1679, 0.5479], ["Ga", 0.8331, 0.4996, 0.5472], ["Ga", 0.9997, 0.8331, 0.5466], ["Ga", 0.0001, 0.3327, 0.5473], ["N", 0.0, 0.5, 0.5338], ["N", 0.1667, 0.8333, 0.5338], ["N", 0.0, 0.0, 0.5338], ["N", 0.1667, 0.3333, 0.5338], ["N", 0.3333, 0.6667, 0.5338], ["N", 0.3333, 0.1667, 0.5338], ["N", 0.5, 0.5, 0.5338], ["N", 0.6667, 0.8333, 0.5338], ["N", 0.5, 0.0, 0.5338], ["N", 0.6667, 0.3333, 0.5338], ["N", 0.8333, 0.6667, 0.5338], ["N", 0.8333, 0.1667, 0.5338], ["Ga", 0.0, 0.5, 0.4917], ["Ga", 0.1667, 0.8333, 0.4917], ["Ga", 0.0, 0.0, 0.4917], ["Ga", 0.1667, 0.3333, 0.4917], ["Ga", 0.3333, 0.6667, 0.4917], ["Ga", 0.3333, 0.1667, 0.4917], ["Ga", 0.5, 0.5, 0.4917], ["Ga", 0.6667, 0.8333, 0.4917], ["Ga", 0.5, 0.0, 0.4917], ["Ga", 0.6667, 0.3333, 0.4917], ["Ga", 0.8333, 0.6667, 0.4917], ["Ga", 0.8333, 0.1667, 0.4917], ["N", 0.1667, 0.6667, 0.4779], ["N", 0.3333, 1.0, 0.4779], ["N", 0.1667, 0.1667, 0.4779], ["N", 0.3333, 0.5, 0.4779], ["N", 0.5, 0.8333, 0.4779], ["N", 0.5, 0.3333, 0.4779], ["N", 0.6667, 0.6667, 0.4779], ["N", 0.8333, 1.0, 0.4779], ["N", 0.6667, 0.1667, 0.4779], ["N", 0.8333, 0.5, 0.4779], ["N", 0.0, 0.8333, 0.4779], ["N", 1.0, 0.3333, 0.4779], ["Ga", 0.1667, 0.6667, 0.4359], ["Ga", 0.3333, 1.0, 0.4359], ["Ga", 0.1667, 0.1667, 0.4359], ["Ga", 0.3333, 0.5, 0.4359], ["Ga", 0.5, 0.8333, 0.4359], ["Ga", 0.5, 0.3333, 0.4359], ["Ga", 0.6667, 0.6667, 0.4359], ["Ga", 0.8333, 1.0, 0.4359], ["Ga", 0.6667, 0.1667, 0.4359], ["Ga", 0.8333, 0.5, 0.4359], ["Ga", 0.0, 0.8333, 0.4359], ["Ga", 1.0, 0.3333, 0.4359], ["N", 0.0, 0.5, 0.4221], ["N", 0.1667, 0.8333, 0.4221], ["N", 0.0, 0.0, 0.4221], ["N", 0.1667, 0.3333, 0.4221], ["N", 0.3333, 0.6667, 0.4221], ["N", 0.3333, 0.1667, 0.4221], ["N", 0.5, 0.5, 0.4221], ["N", 0.6667, 0.8333, 0.4221], ["N", 0.5, 0.0, 0.4221], ["N", 0.6667, 0.3333, 0.4221], ["N", 0.8333, 0.6667, 0.4221], ["N", 0.8333, 0.1667, 0.4221], ["Ga", 0.0, 0.5, 0.38], ["Ga", 0.1667, 0.8333, 0.38], ["Ga", 0.0, 0.0, 0.38], ["Ga", 0.1667, 0.3333, 0.38], ["Ga", 0.3333, 0.6667, 0.38], ["Ga", 0.3333, 0.1667, 0.38], ["Ga", 0.5, 0.5, 0.38], ["Ga", 0.6667, 0.8333, 0.38], ["Ga", 0.5, 0.0, 0.38], ["Ga", 0.6667, 0.3333, 0.38], ["Ga", 0.8333, 0.6667, 0.38], ["Ga", 0.8333, 0.1667, 0.38], ["N", 0.1667, 0.6667, 0.3662], ["N", 0.3333, 1.0, 0.3662], ["N", 0.1667, 0.1667, 0.3662], ["N", 0.3333, 0.5, 0.3662], ["N", 0.5, 0.8333, 0.3662], ["N", 0.5, 0.3333, 0.3662], ["N", 0.6667, 0.6667, 0.3662], ["N", 0.8333, 1.0, 0.3662], ["N", 0.6667, 0.1667, 0.3662], ["N", 0.8333, 0.5, 0.3662], ["N", 0.0, 0.8333, 0.3662], ["N", 1.0, 0.3333, 0.3662], ["H", 0.3333, 1.0, 0.3443], ["H", 0.1667, 0.1667, 0.3443], ["H", 0.3333, 0.5, 0.3443], ["H", 0.5, 0.8333, 0.3443], ["H", 0.6667, 0.6667, 0.3443], ["H", 0.6667, 0.1667, 0.3443], ["H", 0.8333, 0.5, 0.3443], ["H", 0.0, 0.8333, 0.3443], ["H", 1.0, 0.3333, 0.3443], ["Ga", 0.0033, 0.4984, 0.0023], ["Ga", 0.169, 0.8323, 0.0001], ["Ga", 0.0051, 0.0065, 0.999], ["Ga", 0.178, 0.3405, 0.9995], ["Ga", 0.343, 0.6713, 0.9998], ["Ga", 0.3406, 0.1713, 0.9965], ["Ga", 0.508, 0.5071, 0.001], ["Ga", 0.672, 0.8341, 0.9993], ["Ga", 0.5091, 0.0, 0.0004], ["Ga", 0.6663, 0.3293, 0.0009], ["Ga", 0.8348, 0.6638, 0.0037], ["Ga", 0.841, 0.1695, 0.0024], ["N", 0.1726, 0.6687, 0.0134], ["N", 0.3382, 0.0015, 0.0113], ["N", 0.1738, 0.1694, 0.013], ["N", 0.3405, 0.5052, 0.0141], ["N", 0.5076, 0.8351, 0.0149], ["N", 0.5017, 0.3352, 0.0133], ["N", 0.6725, 0.6709, 0.0152], ["N", 0.8383, 0.0009, 0.0134], ["N", 0.6731, 0.1664, 0.0151], ["N", 0.8339, 0.4953, 0.015], ["N", 0.0042, 0.8374, 0.0131], ["N", 0.0083, 0.3351, 0.0145], ["Ga", 0.1684, 0.6674, 0.0559], ["Ga", 0.3344, 0.0011, 0.0549], ["Ga", 0.1681, 0.1672, 0.0551], ["Ga", 0.3341, 0.5008, 0.0559], ["Ga", 0.5012, 0.8335, 0.0561], ["Ga", 0.4995, 0.3331, 0.0555], ["Ga", 0.6666, 0.6674, 0.0566], ["Ga", 0.8336, 0.9993, 0.0558], ["Ga", 0.6673, 0.1664, 0.0565], ["Ga", 0.8328, 0.4984, 0.0567], ["Ga", 0.0011, 0.835, 0.0558], ["Ga", 0.0015, 0.3334, 0.0563], ["N", 0.0, 0.5, 0.0696], ["N", 0.1667, 0.8333, 0.0696], ["N", 0.0, 0.0, 0.0696], ["N", 0.1667, 0.3333, 0.0696], ["N", 0.3333, 0.6667, 0.0696], ["N", 0.3333, 0.1667, 0.0696], ["N", 0.5, 0.5, 0.0696], ["N", 0.6667, 0.8333, 0.0696], ["N", 0.5, 0.0, 0.0696], ["N", 0.6667, 0.3333, 0.0696], ["N", 0.8333, 0.6667, 0.0696], ["N", 0.8333, 0.1667, 0.0696], ["Ga", 0.0, 0.5, 0.1117], ["Ga", 0.1667, 0.8333, 0.1117], ["Ga", 0.0, 0.0, 0.1117], ["Ga", 0.1667, 0.3333, 0.1117], ["Ga", 0.3333, 0.6667, 0.1117], ["Ga", 0.3333, 0.1667, 0.1117], ["Ga", 0.5, 0.5, 0.1117], ["Ga", 0.6667, 0.8333, 0.1117], ["Ga", 0.5, 0.0, 0.1117], ["Ga", 0.6667, 0.3333, 0.1117], ["Ga", 0.8333, 0.6667, 0.1117], ["Ga", 0.8333, 0.1667, 0.1117], ["N", 0.1667, 0.6667, 0.1255], ["N", 0.3333, 1.0, 0.1255], ["N", 0.1667, 0.1667, 0.1255], ["N", 0.3333, 0.5, 0.1255], ["N", 0.5, 0.8333, 0.1255], ["N", 0.5, 0.3333, 0.1255], ["N", 0.6667, 0.6667, 0.1255], ["N", 0.8333, 1.0, 0.1255], ["N", 0.6667, 0.1667, 0.1255], ["N", 0.8333, 0.5, 0.1255], ["N", 0.0, 0.8333, 0.1255], ["N", 1.0, 0.3333, 0.1255], ["Ga", 0.1667, 0.6667, 0.1676], ["Ga", 0.3333, 1.0, 0.1676], ["Ga", 0.1667, 0.1667, 0.1676], ["Ga", 0.3333, 0.5, 0.1676], ["Ga", 0.5, 0.8333, 0.1676], ["Ga", 0.5, 0.3333, 0.1676], ["Ga", 0.6667, 0.6667, 0.1676], ["Ga", 0.8333, 1.0, 0.1676], ["Ga", 0.6667, 0.1667, 0.1676], ["Ga", 0.8333, 0.5, 0.1676], ["Ga", 0.0, 0.8333, 0.1676], ["Ga", 1.0, 0.3333, 0.1676], ["N", 0.0, 0.5, 0.1813], ["N", 0.1667, 0.8333, 0.1813], ["N", 0.0, 0.0, 0.1813], ["N", 0.1667, 0.3333, 0.1813], ["N", 0.3333, 0.6667, 0.1813], ["N", 0.3333, 0.1667, 0.1813], ["N", 0.5, 0.5, 0.1813], ["N", 0.6667, 0.8333, 0.1813], ["N", 0.5, 0.0, 0.1813], ["N", 0.6667, 0.3333, 0.1813], ["N", 0.8333, 0.6667, 0.1813], ["N", 0.8333, 0.1667, 0.1813], ["Ga", 0.0, 0.5, 0.2234], ["Ga", 0.1667, 0.8333, 0.2234], ["Ga", 0.0, 0.0, 0.2234], ["Ga", 0.1667, 0.3333, 0.2234], ["Ga", 0.3333, 0.6667, 0.2234], ["Ga", 0.3333, 0.1667, 0.2234], ["Ga", 0.5, 0.5, 0.2234], ["Ga", 0.6667, 0.8333, 0.2234], ["Ga", 0.5, 0.0, 0.2234], ["Ga", 0.6667, 0.3333, 0.2234], ["Ga", 0.8333, 0.6667, 0.2234], ["Ga", 0.8333, 0.1667, 0.2234], ["N", 0.1667, 0.6667, 0.2372], ["N", 0.3333, 1.0, 0.2372], ["N", 0.1667, 0.1667, 0.2372], ["N", 0.3333, 0.5, 0.2372], ["N", 0.5, 0.8333, 0.2372], ["N", 0.5, 0.3333, 0.2372], ["N", 0.6667, 0.6667, 0.2372], ["N", 0.8333, 1.0, 0.2372], ["N", 0.6667, 0.1667, 0.2372], ["N", 0.8333, 0.5, 0.2372], ["N", 0.0, 0.8333, 0.2372], ["N", 1.0, 0.3333, 0.2372], ["H", 0.3333, 1.0, 0.2591], ["H", 0.1667, 0.1667, 0.2591], ["H", 0.3333, 0.5, 0.2591], ["H", 0.5, 0.8333, 0.2591], ["H", 0.6667, 0.6667, 0.2591], ["H", 0.6667, 0.1667, 0.2591], ["H", 0.8333, 0.5, 0.2591], ["H", 0.0, 0.8333, 0.2591], ["H", 1.0, 0.3333, 0.2591], ["O", 0.8435, 0.5504, 0.8723], ["O", 0.9368, 0.7872, 0.8414], ["O", 0.353, 0.6046, 0.6972], ["Y", 0.7814, 0.3777, 0.7361], ["Ta", 0.5946, 0.1919, 0.8276], ["Y", 0.3913, 0.369, 0.9306], ["N", 0.2381, 0.6247, 0.7969], ["N", 0.3753, 0.4003, 0.775], ["Ta", 0.7668, 0.7943, 0.8323], ["O", 0.1685, 0.9976, 0.6824], ["N", 0.0643, 0.6335, 0.9051], ["N", 0.6503, 0.2796, 0.8652], ["Ta", 0.9922, 0.3207, 0.6638], ["Ta", 0.7266, 0.6797, 0.7136], ["N", 0.5448, 0.0032, 0.8414], ["O", 0.8892, 0.2629, 0.7473], ["O", 0.3696, 0.181, 0.6437], ["Y", 0.0208, 0.9267, 0.7733], ["O", 0.1169, 0.9317, 0.8894], ["N", 0.191, 0.3586, 0.9589], ["O", 0.1388, 0.8143, 0.7876], ["O", 0.5831, 0.7184, 0.9126], ["O", 0.6789, 0.8221, 0.9595], ["N", 0.7786, 0.7508, 0.7516], ["Ta", 0.2526, 0.4538, 0.8005], ["O", 0.5752, 0.3014, 0.7551], ["O", 0.8609, 0.1852, 0.9607], ["Ta", 0.006, 0.7496, 0.8758], ["Ta", 0.4849, 0.6717, 0.6637], ["Ta", 0.6346, 0.7832, 0.7711], ["O", 0.1395, 0.326, 0.6432], ["O", 0.8826, 0.8172, 0.6914], ["O", 0.8252, 0.3336, 0.6889], ["O", 0.1751, 0.1971, 0.9126], ["N", 0.6355, 0.4918, 0.9143], ["O", 0.3724, 0.7921, 0.9092], ["Ta", 0.4434, 0.2619, 0.7825], ["Ta", 0.3489, 0.0076, 0.6632], ["Ta", 0.2097, 0.659, 0.6957], ["N", 0.5988, 0.7157, 0.8087], ["O", 0.2018, 0.6989, 0.7338], ["O", 0.3006, 0.5215, 0.8968], ["Ta", 0.6937, 0.6549, 0.9353], ["O", 0.9361, 0.5287, 0.7653], ["Ta", 0.0444, 0.2189, 0.9392], ["N", 0.7553, 0.524, 0.7013], ["O", 0.6258, 0.2633, 0.9636], ["N", 0.2432, 0.2771, 0.7165], ["O", 0.4291, 0.3801, 0.8797], ["O", 0.4138, 0.1424, 0.6992], ["N", 0.9716, 0.4565, 0.6419], ["O", 0.0134, 0.0388, 0.9582], ["O", 0.6357, 0.8289, 0.6415], ["Y", 0.33, 0.8494, 0.8234], ["O", 0.9632, 0.9454, 0.6413], ["O", 0.6753, 0.9663, 0.77], ["O", 0.3352, 0.6747, 0.6437], ["Ta", 0.3643, 0.4708, 0.7372], ["O", 0.5345, 0.5322, 0.9616], ["O", 0.8242, 0.6381, 0.9642], ["O", 0.1642, 0.7581, 0.8561], ["O", 0.4956, 0.0181, 0.6418], ["O", 0.386, 0.7103, 0.9615], ["Y", 0.4918, 0.6263, 0.8666], ["O", 0.3352, 0.1734, 0.9563], ["Ta", 0.8396, 0.4877, 0.6671], ["Y", 0.1604, 0.0032, 0.9325], ["Y", 0.4996, 0.3591, 0.6752], ["Ta", 0.0282, 0.8317, 0.6625], ["O", 0.1305, 0.812, 0.9587], ["O", 0.6714, 0.3794, 0.6444], ["O", 0.0903, 0.4445, 0.6967], ["O", 0.0139, 0.121, 0.7571], ["Y", 0.86, 0.1412, 0.7918], ["Y", 0.8141, 0.9637, 0.6709], ["O", 0.7447, 0.2468, 0.8035], ["O", 0.9955, 0.5111, 0.963], ["O", 0.4137, 0.0891, 0.8047], ["O", 0.18, 0.4413, 0.7496], ["Ta", 0.7068, 0.1846, 0.9398], ["O", 0.6616, 0.5964, 0.8504], ["N", 0.1896, 0.8735, 0.6394], ["O", 0.8763, 0.9456, 0.8046], ["O", 0.9543, 0.1627, 0.6953], ["O", 0.5229, 0.5062, 0.713], ["O", 0.8479, 0.1712, 0.8548], ["O", 0.0034, 0.2863, 0.9055], ["O", 0.8749, 0.663, 0.6416], ["Ta", 0.1219, 0.6537, 0.7713], ["O", 0.8451, 0.1489, 0.6435], ["O", 0.3265, 0.455, 0.8358], ["N", 0.6463, 0.0325, 0.9106], ["O", 0.5511, 0.9934, 0.9618], ["O", 0.469, 0.6654, 0.7501], ["Ta", 0.2426, 0.1027, 0.721], ["O", 0.545, 0.3432, 0.8163], ["Y", 0.1778, 0.3278, 0.8725], ["Ta", 0.2298, 0.6448, 0.8835], ["Ta", 0.0425, 0.258, 0.7309], ["O", 0.8933, 0.7385, 0.9164], ["O", 0.1051, 0.4769, 0.8612], ["Ta", 0.6315, 0.44, 0.8739], ["O", 0.0817, 0.3009, 0.8059], ["O", 0.3702, 0.7206, 0.8539], ["O", 0.0408, 0.6663, 0.6818], ["O", 0.329, 0.8494, 0.6869], ["O", 0.7983, 0.3463, 0.9195], ["O", 0.6344, 0.7726, 0.6944], ["O", 0.0815, 0.9379, 0.7305], ["Ta", 0.6826, 0.0216, 0.8691], ["Ta", 0.5204, 0.8354, 0.9356], ["N", 0.4925, 0.5224, 0.6469], ["Y", 0.8914, 0.3763, 0.8777], ["Ta", 0.988, 0.6456, 0.9409], ["N", 0.7096, 0.8655, 0.8623], ["O", 0.2754, 0.1131, 0.7621]]}, "structure_after_r2scan": {"lattice_angstrom": [[9.567, 5.524, 0.0], [-9.567, 5.524, 0.0], [0.0, 0.0, 46.498]], "sites_fractional": [["Ga", 0.996, 0.4943, 0.6031], ["Ga", 0.1693, 0.835, 0.6003], ["Ga", 0.9957, 0.9937, 0.603], ["Ga", 0.1637, 0.3312, 0.6041], ["Ga", 0.3284, 0.6652, 0.6026], ["Ga", 0.334, 0.1657, 0.6041], ["Ga", 0.4968, 0.5009, 0.606], ["Ga", 0.6608, 0.8305, 0.6022], ["Ga", 0.4995, 0.0003, 0.6028], ["Ga", 0.6639, 0.3356, 0.604], ["Ga", 0.8342, 0.6636, 0.6019], ["Ga", 0.8325, 0.1637, 0.6037], ["N", 0.162, 0.6627, 0.5893], ["N", 0.3366, 0.0039, 0.588], ["N", 0.1645, 0.1632, 0.5912], ["N", 0.3304, 0.4978, 0.5901], ["N", 0.4959, 0.8327, 0.5889], ["N", 0.4979, 0.3357, 0.5905], ["N", 0.6655, 0.6645, 0.5904], ["N", 0.8299, 0.9963, 0.5896], ["N", 0.6677, 0.1693, 0.5908], ["N", 0.8306, 0.4963, 0.5888], ["N", 0.9983, 0.831, 0.5881], ["N", 0.998, 0.3285, 0.5889], ["Ga", 0.1659, 0.6656, 0.5473], ["Ga", 0.3344, 0.0014, 0.547], ["Ga", 0.1667, 0.1664, 0.5483], ["Ga", 0.3331, 0.4993, 0.5481], ["Ga", 0.4992, 0.8335, 0.5473], ["Ga", 0.4998, 0.3341, 0.5483], ["Ga", 0.6661, 0.6657, 0.548], ["Ga", 0.8331, 0.9998, 0.5476], ["Ga", 0.6672, 0.1676, 0.5481], ["Ga", 0.833, 0.4992, 0.5474], ["Ga", 0.9995, 0.8331, 0.5469], ["Ga", 1.0, 0.3327, 0.5475], ["N", 0.0, 0.5, 0.5338], ["N", 0.1667, 0.8333, 0.5338], ["N", 0.0, 0.0, 0.5338], ["N", 0.1667, 0.3333, 0.5338], ["N", 0.3333, 0.6667, 0.5338], ["N", 0.3333, 0.1667, 0.5338], ["N", 0.5, 0.5, 0.5338], ["N", 0.6667, 0.8333, 0.5338], ["N", 0.5, 0.0, 0.5338], ["N", 0.6667, 0.3333, 0.5338], ["N", 0.8333, 0.6667, 0.5338], ["N", 0.8333, 0.1667, 0.5338], ["Ga", 0.0, 0.5, 0.4917], ["Ga", 0.1667, 0.8333, 0.4917], ["Ga", 0.0, 0.0, 0.4917], ["Ga", 0.1667, 0.3333, 0.4917], ["Ga", 0.3333, 0.6667, 0.4917], ["Ga", 0.3333, 0.1667, 0.4917], ["Ga", 0.5, 0.5, 0.4917], ["Ga", 0.6667, 0.8333, 0.4917], ["Ga", 0.5, 0.0, 0.4917], ["Ga", 0.6667, 0.3333, 0.4917], ["Ga", 0.8333, 0.6667, 0.4917], ["Ga", 0.8333, 0.1667, 0.4917], ["N", 0.1667, 0.6667, 0.4779], ["N", 0.3333, 1.0, 0.4779], ["N", 0.1667, 0.1667, 0.4779], ["N", 0.3333, 0.5, 0.4779], ["N", 0.5, 0.8333, 0.4779], ["N", 0.5, 0.3333, 0.4779], ["N", 0.6667, 0.6667, 0.4779], ["N", 0.8333, 1.0, 0.4779], ["N", 0.6667, 0.1667, 0.4779], ["N", 0.8333, 0.5, 0.4779], ["N", 0.0, 0.8333, 0.4779], ["N", 1.0, 0.3333, 0.4779], ["Ga", 0.1667, 0.6667, 0.4359], ["Ga", 0.3333, 1.0, 0.4359], ["Ga", 0.1667, 0.1667, 0.4359], ["Ga", 0.3333, 0.5, 0.4359], ["Ga", 0.5, 0.8333, 0.4359], ["Ga", 0.5, 0.3333, 0.4359], ["Ga", 0.6667, 0.6667, 0.4359], ["Ga", 0.8333, 1.0, 0.4359], ["Ga", 0.6667, 0.1667, 0.4359], ["Ga", 0.8333, 0.5, 0.4359], ["Ga", 0.0, 0.8333, 0.4359], ["Ga", 1.0, 0.3333, 0.4359], ["N", 0.0, 0.5, 0.4221], ["N", 0.1667, 0.8333, 0.4221], ["N", 0.0, 0.0, 0.4221], ["N", 0.1667, 0.3333, 0.4221], ["N", 0.3333, 0.6667, 0.4221], ["N", 0.3333, 0.1667, 0.4221], ["N", 0.5, 0.5, 0.4221], ["N", 0.6667, 0.8333, 0.4221], ["N", 0.5, 0.0, 0.4221], ["N", 0.6667, 0.3333, 0.4221], ["N", 0.8333, 0.6667, 0.4221], ["N", 0.8333, 0.1667, 0.4221], ["Ga", 0.0, 0.5, 0.38], ["Ga", 0.1667, 0.8333, 0.38], ["Ga", 0.0, 0.0, 0.38], ["Ga", 0.1667, 0.3333, 0.38], ["Ga", 0.3333, 0.6667, 0.38], ["Ga", 0.3333, 0.1667, 0.38], ["Ga", 0.5, 0.5, 0.38], ["Ga", 0.6667, 0.8333, 0.38], ["Ga", 0.5, 0.0, 0.38], ["Ga", 0.6667, 0.3333, 0.38], ["Ga", 0.8333, 0.6667, 0.38], ["Ga", 0.8333, 0.1667, 0.38], ["N", 0.1667, 0.6667, 0.3662], ["N", 0.3333, 1.0, 0.3662], ["N", 0.1667, 0.1667, 0.3662], ["N", 0.3333, 0.5, 0.3662], ["N", 0.5, 0.8333, 0.3662], ["N", 0.5, 0.3333, 0.3662], ["N", 0.6667, 0.6667, 0.3662], ["N", 0.8333, 1.0, 0.3662], ["N", 0.6667, 0.1667, 0.3662], ["N", 0.8333, 0.5, 0.3662], ["N", 0.0, 0.8333, 0.3662], ["N", 1.0, 0.3333, 0.3662], ["H", 0.3333, 1.0, 0.3443], ["H", 0.1667, 0.1667, 0.3443], ["H", 0.3333, 0.5, 0.3443], ["H", 0.5, 0.8333, 0.3443], ["H", 0.6667, 0.6667, 0.3443], ["H", 0.6667, 0.1667, 0.3443], ["H", 0.8333, 0.5, 0.3443], ["H", 0.0, 0.8333, 0.3443], ["H", 1.0, 0.3333, 0.3443], ["Ga", 0.9997, 0.4993, 0.002], ["Ga", 0.1658, 0.833, 0.0], ["Ga", 0.0028, 0.0067, 0.9988], ["Ga", 0.173, 0.3398, 0.9988], ["Ga", 0.3392, 0.6708, 0.9999], ["Ga", 0.3388, 0.1739, 0.9962], ["Ga", 0.5047, 0.5064, 0.0011], ["Ga", 0.6682, 0.8339, 0.9989], ["Ga", 0.5053, 0.9999, 0.0003], ["Ga", 0.6634, 0.3289, 0.0009], ["Ga", 0.8308, 0.6642, 0.0037], ["Ga", 0.837, 0.169, 0.0022], ["N", 0.1694, 0.6691, 0.0134], ["N", 0.3354, 0.0026, 0.0112], ["N", 0.1711, 0.1699, 0.0129], ["N", 0.3366, 0.504, 0.014], ["N", 0.5047, 0.8352, 0.0148], ["N", 0.4999, 0.3358, 0.0135], ["N", 0.6688, 0.6712, 0.0153], ["N", 0.8355, 0.0007, 0.0132], ["N", 0.67, 0.1654, 0.0152], ["N", 0.8307, 0.4958, 0.0151], ["N", 0.0011, 0.8374, 0.0132], ["N", 0.0041, 0.3354, 0.0142], ["Ga", 0.1678, 0.6674, 0.0557], ["Ga", 0.334, 0.0013, 0.0547], ["Ga", 0.1678, 0.1674, 0.0549], ["Ga", 0.3334, 0.5004, 0.0557], ["Ga", 0.501, 0.8336, 0.0559], ["Ga", 0.4992, 0.3332, 0.0554], ["Ga", 0.6661, 0.6675, 0.0565], ["Ga", 0.8333, 0.9992, 0.0555], ["Ga", 0.667, 0.1663, 0.0564], ["Ga", 0.8323, 0.4985, 0.0565], ["Ga", 0.0006, 0.835, 0.0557], ["Ga", 0.0011, 0.3335, 0.0561], ["N", 0.0, 0.5, 0.0696], ["N", 0.1667, 0.8333, 0.0696], ["N", 0.0, 0.0, 0.0696], ["N", 0.1667, 0.3333, 0.0696], ["N", 0.3333, 0.6667, 0.0696], ["N", 0.3333, 0.1667, 0.0696], ["N", 0.5, 0.5, 0.0696], ["N", 0.6667, 0.8333, 0.0696], ["N", 0.5, 0.0, 0.0696], ["N", 0.6667, 0.3333, 0.0696], ["N", 0.8333, 0.6667, 0.0696], ["N", 0.8333, 0.1667, 0.0696], ["Ga", 0.0, 0.5, 0.1117], ["Ga", 0.1667, 0.8333, 0.1117], ["Ga", 0.0, 0.0, 0.1117], ["Ga", 0.1667, 0.3333, 0.1117], ["Ga", 0.3333, 0.6667, 0.1117], ["Ga", 0.3333, 0.1667, 0.1117], ["Ga", 0.5, 0.5, 0.1117], ["Ga", 0.6667, 0.8333, 0.1117], ["Ga", 0.5, 0.0, 0.1117], ["Ga", 0.6667, 0.3333, 0.1117], ["Ga", 0.8333, 0.6667, 0.1117], ["Ga", 0.8333, 0.1667, 0.1117], ["N", 0.1667, 0.6667, 0.1255], ["N", 0.3333, 1.0, 0.1255], ["N", 0.1667, 0.1667, 0.1255], ["N", 0.3333, 0.5, 0.1255], ["N", 0.5, 0.8333, 0.1255], ["N", 0.5, 0.3333, 0.1255], ["N", 0.6667, 0.6667, 0.1255], ["N", 0.8333, 1.0, 0.1255], ["N", 0.6667, 0.1667, 0.1255], ["N", 0.8333, 0.5, 0.1255], ["N", 0.0, 0.8333, 0.1255], ["N", 1.0, 0.3333, 0.1255], ["Ga", 0.1667, 0.6667, 0.1676], ["Ga", 0.3333, 1.0, 0.1676], ["Ga", 0.1667, 0.1667, 0.1676], ["Ga", 0.3333, 0.5, 0.1676], ["Ga", 0.5, 0.8333, 0.1676], ["Ga", 0.5, 0.3333, 0.1676], ["Ga", 0.6667, 0.6667, 0.1676], ["Ga", 0.8333, 1.0, 0.1676], ["Ga", 0.6667, 0.1667, 0.1676], ["Ga", 0.8333, 0.5, 0.1676], ["Ga", 0.0, 0.8333, 0.1676], ["Ga", 1.0, 0.3333, 0.1676], ["N", 0.0, 0.5, 0.1813], ["N", 0.1667, 0.8333, 0.1813], ["N", 0.0, 0.0, 0.1813], ["N", 0.1667, 0.3333, 0.1813], ["N", 0.3333, 0.6667, 0.1813], ["N", 0.3333, 0.1667, 0.1813], ["N", 0.5, 0.5, 0.1813], ["N", 0.6667, 0.8333, 0.1813], ["N", 0.5, 0.0, 0.1813], ["N", 0.6667, 0.3333, 0.1813], ["N", 0.8333, 0.6667, 0.1813], ["N", 0.8333, 0.1667, 0.1813], ["Ga", 0.0, 0.5, 0.2234], ["Ga", 0.1667, 0.8333, 0.2234], ["Ga", 0.0, 0.0, 0.2234], ["Ga", 0.1667, 0.3333, 0.2234], ["Ga", 0.3333, 0.6667, 0.2234], ["Ga", 0.3333, 0.1667, 0.2234], ["Ga", 0.5, 0.5, 0.2234], ["Ga", 0.6667, 0.8333, 0.2234], ["Ga", 0.5, 0.0, 0.2234], ["Ga", 0.6667, 0.3333, 0.2234], ["Ga", 0.8333, 0.6667, 0.2234], ["Ga", 0.8333, 0.1667, 0.2234], ["N", 0.1667, 0.6667, 0.2372], ["N", 0.3333, 1.0, 0.2372], ["N", 0.1667, 0.1667, 0.2372], ["N", 0.3333, 0.5, 0.2372], ["N", 0.5, 0.8333, 0.2372], ["N", 0.5, 0.3333, 0.2372], ["N", 0.6667, 0.6667, 0.2372], ["N", 0.8333, 1.0, 0.2372], ["N", 0.6667, 0.1667, 0.2372], ["N", 0.8333, 0.5, 0.2372], ["N", 0.0, 0.8333, 0.2372], ["N", 1.0, 0.3333, 0.2372], ["H", 0.3333, 1.0, 0.2591], ["H", 0.1667, 0.1667, 0.2591], ["H", 0.3333, 0.5, 0.2591], ["H", 0.5, 0.8333, 0.2591], ["H", 0.6667, 0.6667, 0.2591], ["H", 0.6667, 0.1667, 0.2591], ["H", 0.8333, 0.5, 0.2591], ["H", 0.0, 0.8333, 0.2591], ["H", 1.0, 0.3333, 0.2591], ["O", 0.8287, 0.5467, 0.8726], ["O", 0.9201, 0.7887, 0.8424], ["O", 0.341, 0.5977, 0.6971], ["Y", 0.758, 0.366, 0.7361], ["Ta", 0.5726, 0.187, 0.8273], ["Y", 0.3767, 0.3793, 0.9293], ["N", 0.2117, 0.616, 0.7975], ["N", 0.3514, 0.3887, 0.7749], ["Ta", 0.7481, 0.789, 0.8319], ["O", 0.1603, 0.9649, 0.6864], ["N", 0.0537, 0.6365, 0.9057], ["N", 0.631, 0.2761, 0.8646], ["Ta", 0.9873, 0.3143, 0.6641], ["Ta", 0.7107, 0.6713, 0.7132], ["N", 0.5228, 0.9989, 0.8413], ["O", 0.8695, 0.2568, 0.7475], ["O", 0.3568, 0.171, 0.644], ["Y", 0.9996, 0.9254, 0.7714], ["O", 0.1045, 0.9293, 0.8899], ["N", 0.1754, 0.3563, 0.9585], ["O", 0.1146, 0.8074, 0.7858], ["O", 0.5639, 0.7087, 0.9126], ["O", 0.6693, 0.8191, 0.9591], ["N", 0.7638, 0.7449, 0.7509], ["Ta", 0.2293, 0.4464, 0.8001], ["O", 0.5503, 0.2932, 0.7543], ["O", 0.8505, 0.1791, 0.9606], ["Ta", 0.9898, 0.7479, 0.8762], ["Ta", 0.4766, 0.6668, 0.6638], ["Ta", 0.6207, 0.7798, 0.7706], ["O", 0.1361, 0.3224, 0.6437], ["O", 0.8663, 0.8031, 0.6901], ["O", 0.8135, 0.3245, 0.6887], ["O", 0.1663, 0.1977, 0.9119], ["N", 0.6228, 0.4881, 0.9145], ["O", 0.3572, 0.7862, 0.9092], ["Ta", 0.4194, 0.252, 0.7819], ["Ta", 0.3426, 0.0005, 0.6639], ["Ta", 0.1975, 0.6517, 0.6965], ["N", 0.5816, 0.7087, 0.8079], ["O", 0.1902, 0.6974, 0.7341], ["O", 0.2834, 0.5166, 0.8963], ["Ta", 0.6823, 0.6532, 0.9351], ["O", 0.9146, 0.5198, 0.7641], ["Ta", 0.0327, 0.2141, 0.9384], ["N", 0.739, 0.5135, 0.7008], ["O", 0.6176, 0.256, 0.9646], ["N", 0.2312, 0.2765, 0.7167], ["O", 0.4155, 0.3814, 0.879], ["O", 0.4021, 0.1392, 0.6981], ["N", 0.9673, 0.4517, 0.6425], ["O", 0.0098, 0.0381, 0.9581], ["O", 0.6317, 0.8231, 0.6418], ["Y", 0.3075, 0.8434, 0.8229], ["O", 0.9622, 0.9451, 0.6423], ["O", 0.66, 0.9623, 0.7699], ["O", 0.3345, 0.6721, 0.6423], ["Ta", 0.3495, 0.4666, 0.7371], ["O", 0.5253, 0.5294, 0.9619], ["O", 0.815, 0.6416, 0.9644], ["O", 0.1442, 0.7517, 0.856], ["O", 0.49, 0.013, 0.6423], ["O", 0.3755, 0.704, 0.9616], ["Y", 0.473, 0.6212, 0.8654], ["O", 0.3305, 0.1841, 0.9564], ["Ta", 0.8286, 0.4774, 0.6676], ["Y", 0.1634, 0.0108, 0.932], ["Y", 0.4906, 0.3529, 0.6755], ["Ta", 0.0173, 0.8217, 0.6626], ["O", 0.1244, 0.8176, 0.959], ["O", 0.6628, 0.3719, 0.6442], ["O", 0.0785, 0.4367, 0.6979], ["O", 0.0047, 0.1343, 0.7616], ["Y", 0.8408, 0.1368, 0.7932], ["Y", 0.8063, 0.9586, 0.6719], ["O", 0.7204, 0.2396, 0.8027], ["O", 0.9847, 0.515, 0.9631], ["O", 0.3874, 0.0816, 0.8056], ["O", 0.164, 0.4378, 0.7506], ["Ta", 0.6943, 0.1756, 0.9399], ["O", 0.6472, 0.5953, 0.8504], ["N", 0.1815, 0.8693, 0.6396], ["O", 0.8562, 0.937, 0.8037], ["O", 0.9416, 0.1581, 0.6963], ["O", 0.5087, 0.5021, 0.713], ["O", 0.8255, 0.1646, 0.8537], ["O", 0.9878, 0.2783, 0.9046], ["O", 0.8682, 0.6548, 0.6413], ["Ta", 0.0994, 0.6455, 0.7707], ["O", 0.842, 0.144, 0.6436], ["O", 0.3095, 0.4559, 0.8351], ["N", 0.6317, 0.0237, 0.9104], ["O", 0.5379, 0.9877, 0.9615], ["O", 0.4499, 0.6591, 0.7514], ["Ta", 0.2234, 0.1002, 0.7203], ["O", 0.5236, 0.3362, 0.8153], ["Y", 0.1604, 0.3228, 0.8713], ["Ta", 0.2118, 0.6404, 0.8831], ["Ta", 0.025, 0.2553, 0.7322], ["O", 0.8776, 0.7354, 0.916], ["O", 0.087, 0.4727, 0.8616], ["Ta", 0.6168, 0.4387, 0.874], ["O", 0.0619, 0.2962, 0.8094], ["O", 0.3524, 0.7186, 0.8537], ["O", 0.0286, 0.6567, 0.6824], ["O", 0.3234, 0.8379, 0.6863], ["O", 0.7821, 0.3346, 0.9192], ["O", 0.6222, 0.7703, 0.6953], ["O", 0.0389, 0.9727, 0.7278], ["Ta", 0.6619, 0.0157, 0.8683], ["Ta", 0.5052, 0.8284, 0.9349], ["N", 0.4888, 0.5197, 0.6471], ["Y", 0.873, 0.3697, 0.8773], ["Ta", 0.979, 0.6511, 0.9414], ["N", 0.6868, 0.8594, 0.8616], ["O", 0.2559, 0.0945, 0.7604]]}, "definitions": "The barrier for holes is the channel's valence edge less the insulator's, and that for electrons is the insulator's conduction edge less the channel's. By our own rule, the glass's valence edge passes over one filled level for every 20 anions, which in oxides usually puts it 0.2 to 0.7 eV under the highest, and with nitrogen can put it further. Its conduction edge passes over up to as many empty levels that are spread over fewer than ten atoms.", "run_times": ["r²SCAN and HSE06 on the channel's crystal (4 atoms): 11 s on 16 vCPUs (Intel Xeon).", "melt, quench and vibrations of the glass with PET-MAD, 6 runs (99 atoms): 1,079 to 2,086 s each on 4 vCPUs (AMD EPYC, Intel Xeon).", "r²SCAN relaxation of the glass in the DFT code, 6 runs (99 atoms): 281 to 701 s each on 16 vCPUs (Intel Xeon).", "levels of the glass in the DFT code, once with HSE06 and twice with dielectric-dependent PBE0, 6 runs (99 atoms): 292 to 492 s each on 16 vCPUs (Intel Xeon).", "melt and quench of the insulator on the channel with PET-MAD, 10 runs (284 atoms): 744 to 3,537 s each on 16 vCPUs (AMD EPYC, Intel Xeon).", "r²SCAN relaxation of the stack in the DFT code, 10 runs (374 atoms): 441 to 2,018 s each on 16 vCPUs (Intel Xeon)."]}